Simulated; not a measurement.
{"title": "CH₃(g) + H* → CH₄(g), at a surface Ga atom on H-covered GaN(0001)", "sort": "abstraction by a radical", "process": "epitaxy on GaN from the vapour, or its doping, pretreatment or contamination", "equation": "CH₃(g) + H* → CH₄(g)", "surface": "H-covered GaN(0001): the face that ends in Ga. Three top atoms in four bear H. The site is a surface Ga atom. In the equation, * marks a group on the surface.", "molecules": ["the methyl radical"], "series": [{"series": "abstraction by a radical, as the reaction changes (crystal: GaN; face: (0001); cover of the other sites: H; at a surface Ga atom, with one top atom in four uncovered)", "what_changes": "the reaction", "here": "CH₃(g) + H* → CH₄(g)"}, {"series": "abstraction by a radical, as the crystal changes (reaction: CH₃(g) + H* → CH₄(g); face: (0001); cover of the other sites: H)", "what_changes": "the crystal", "here": "GaN, at a surface Ga atom, with one top atom in four uncovered"}, {"series": "abstraction by a radical, as the face changes (reaction: CH₃(g) + H* → CH₄(g); crystal: GaN; cover of the other sites: H)", "what_changes": "the face", "here": "(0001), at a surface Ga atom, with one top atom in four uncovered"}], "method": {"slab": "The slab has 8 atomic layers, and was built at the bulk's r²SCAN+rVV10 lattice constants. Its lowest two layers are held, as is the underside's ending of H on three dangling bonds in four and BF₃ on the fourth. The top's reconstruction and cover were chosen, and weren't tested against others. For this record DFT relaxed all but the 45 held atoms of the slab's 126 (Ga₄₈B₃N₄₈H₁₈F₉), in a periodic cell of 11.01 by 11.01 Å at 120° (1.05 nm²) that is 27.5 Å high.", "dft": "Plane-wave PAW DFT in our DFT code, with a cutoff of 570 eV (around which the plane waves fade out), a 2×2 mesh of k-points shifted from Γ by 0.5 and 0.5 of a step, Gaussian smearing of 0.02 eV and a dipole correction. Each gas is one molecule in a box, at the same cutoff. Structures were converged on r²SCAN+rVV10's own forces, to 0.03 eV/Å unless a doubt says otherwise, by our optimiser, in which a learned potential only chooses the next point. Each energy is then a single point with a search for lower electronic states, magnetic ones included. The values in HSE06-D3(BJ), rev-vdW-DF2 and RPBE are such single points on r²SCAN+rVV10's structures, and not those methods' own minima or saddles. RPBE has no dispersion term, so can put a state that dispersion binds, as it does a large adsorbed molecule, far too high.", "search": "Paths were searched with the potential PET-MAD (PET-MAD-S 1.6, learned from r²SCAN without spin), with D3(BJ) added. From 1 choice of reacting atoms it relaxed 122 poses with the bonds half made, tried to climb from 18 of them to saddles, and drove the bonds from 10 other starts, and found 19 paths, repeats included. 4 of the lowest paths were then tried in DFT. The record gives one that runs downhill from the gas if there is one, and otherwise the lowest, preferring those without side reactions. Each saddle has a negative curvature in DFT, and was followed down on both sides. A lower path, or another reaction altogether, may exist. Any barrier between the gas and the path's start wasn't searched for in DFT.", "zero_point_terms": "They are harmonic, from the vibrations of 9 atoms at and around the reacting bonds, with all the others held. Each is for r²SCAN+rVV10's own states, and needn't suit a method whose value is between others.", "warnings": "The optimiser's points go through the program's interface for dynamics, which can warn of a trajectory's energy whenever the search jumps to an unrelated structure. A real change of electronic state at a given structure shows against its single point, and is then listed as a doubt."}, "known_errors": ["This sort of step missed our check against measurements. Against 3 measured activation energies for an H atom to take hydrogen from silicon or diamond, with zero-point terms added and the lowest of our mechanisms for each, r²SCAN+rVV10 was off by 0.15 eV on average (131% of their mean size), and too low in each. Most of that error is diamond's, as silicon has almost no barrier.", "In 94 random steps of this kind, a second search with two to four times the tries found a path more than 0.1 eV lower, or one with no barrier, in 6, where barriers averaged 1.0 eV. Six slower ones hadn't ended, and neither search can find a mechanism that wasn't among its routes.", "On our structures, mostly of non-metals, VASP's single points repeated 133 of r²SCAN+rVV10's barriers to 0.008 eV on average (1% of their mean size), and 159 reaction energies to 0.012 eV (1%). A finer k-mesh moved such values by under 0.01 eV on average (under 1%), and by 0.17 eV at most.", "Energies are electronic ones, extrapolated to no smearing, with no zero-point, thermal or entropy terms and no spin–orbit coupling. They hold for this slab and coverage, and the slab's size wasn't varied for this case."], "reacting_bonds": {"site_and_mechanism": "the radical bonds to the H atom", "bonds_to_form": ["C127–H125"], "bonds_to_break": ["Ga6–H125"]}, "outcome": "One saddle was found on the path.", "values": [{"quantity": "barrier", "definition": "The energy of the saddle less that of the path's start.", "eV": {"r²SCAN+rVV10": 0.82, "HSE06-D3(BJ)": 0.76, "rev-vdW-DF2": 0.73, "RPBE": 0.72}, "agreement": "The slab's 3 methods with dispersion span 0.09 eV, or 11% of r²SCAN+rVV10's value.", "zero_point_term_to_add_eV": {"r²SCAN+rVV10": -0.05}}, {"quantity": "saddle's energy from the gas", "definition": "The energy of the saddle less that of the reactants apart. It's negative where the saddle lies below the gas's level.", "eV": {"r²SCAN+rVV10": -0.07, "HSE06-D3(BJ)": -0.09, "rev-vdW-DF2": -0.2, "RPBE": 0.36}, "agreement": "The slab's 3 methods with dispersion agree on the sign, and span 0.13 eV. RPBE, without dispersion, has the opposite sign to r²SCAN+rVV10.", "zero_point_term_to_add_eV": {"r²SCAN+rVV10": 0.06}}, {"quantity": "reverse barrier", "definition": "The energy of the saddle less that of the path's end.", "eV": {"r²SCAN+rVV10": 1.39, "HSE06-D3(BJ)": 1.45, "rev-vdW-DF2": 1.35, "RPBE": 1.5}, "agreement": "The slab's 3 methods with dispersion span 0.10 eV, or 7% of r²SCAN+rVV10's value.", "zero_point_term_to_add_eV": {"r²SCAN+rVV10": -0.17}}, {"quantity": "adsorption energy", "definition": "The energy of the path's start less that of the reactants apart. It's negative where the gas binds, before it reacts. Only places near the reacting sites were searched.", "eV": {"r²SCAN+rVV10": -0.9, "HSE06-D3(BJ)": -0.86, "rev-vdW-DF2": -0.92, "RPBE": -0.36}, "agreement": "The slab's 3 methods with dispersion agree on the sign, and span 0.06 eV, or 7% of r²SCAN+rVV10's value. RPBE, without dispersion, has the same sign as r²SCAN+rVV10.", "zero_point_term_to_add_eV": {"r²SCAN+rVV10": 0.12}}, {"quantity": "reaction energy", "definition": "The energy of the products apart less that of the reactants apart. It's negative where the step releases energy. The surface after was relaxed from this path's end, and may not be in its lowest form.", "eV": {"r²SCAN+rVV10": -1.11, "HSE06-D3(BJ)": -1.17, "rev-vdW-DF2": -1.3, "RPBE": -1.34}, "agreement": "The slab's 3 methods with dispersion agree on the sign, and span 0.19 eV, or 17% of r²SCAN+rVV10's value. RPBE, without dispersion, has the same sign as r²SCAN+rVV10.", "zero_point_term_to_add_eV": {"r²SCAN+rVV10": 0.2}}, {"quantity": "reaction energy before anything leaves", "definition": "The energy of the path's end less that of the reactants apart.", "eV": {"r²SCAN+rVV10": -1.47, "HSE06-D3(BJ)": -1.55, "rev-vdW-DF2": -1.55, "RPBE": -1.14}, "agreement": "The slab's 3 methods with dispersion agree on the sign, and span 0.08 eV, or 5% of r²SCAN+rVV10's value. RPBE, without dispersion, has the same sign as r²SCAN+rVV10.", "zero_point_term_to_add_eV": {"r²SCAN+rVV10": 0.24}}, {"quantity": "desorption energy of what leaves", "definition": "The energy of the products apart less that of the path's end. It includes the surface's relaxation afterwards, and no barrier to it was searched for.", "eV": {"r²SCAN+rVV10": 0.36, "HSE06-D3(BJ)": 0.38, "rev-vdW-DF2": 0.25, "RPBE": -0.2}, "agreement": "The slab's 3 methods with dispersion agree on the sign, and span 0.13 eV, or 36% of r²SCAN+rVV10's value. RPBE, without dispersion, has the opposite sign to r²SCAN+rVV10.", "zero_point_term_to_add_eV": {"r²SCAN+rVV10": -0.04}}], "rate_constants": {"about": "log₁₀ of rates in s⁻¹ over one saddle at one site, by harmonic transition-state theory. Each takes its method's energies, and r²SCAN+rVV10's quantum vibrations of the atoms that the zero-point terms cover, with those under 50 cm⁻¹ raised to that. The spread is that of the methods with dispersion. It isn't the whole error, since tunnelling, other paths, anharmonic motion and the other atoms' entropy are left out. None is given where a barrier is too low for the theory, or from a molecule that the method binds by under 3kT. They haven't been checked against measurements, and aren't rates of growth or etching.", "tables": [{"of": "From the gas over the saddle. It's for a free site and an ideal gas at 1 Torr, and holds while adsorbed molecules mostly desorb again. None is given where they would mostly fill the site.", "rates": [{"celsius": 700, "log10_per_second": {"r²SCAN+rVV10": 2.9, "HSE06-D3(BJ)": 3.0, "rev-vdW-DF2": 3.5, "RPBE": 0.6}, "spread_in_decades": 0.6}, {"celsius": 900, "log10_per_second": {"r²SCAN+rVV10": 2.9, "HSE06-D3(BJ)": 3.0, "rev-vdW-DF2": 3.5, "RPBE": 1.1}, "spread_in_decades": 0.6}, {"celsius": 1100, "log10_per_second": {"r²SCAN+rVV10": 3.0, "HSE06-D3(BJ)": 3.1, "rev-vdW-DF2": 3.5, "RPBE": 1.4}, "spread_in_decades": 0.5}]}, {"of": "From the path's start over the saddle. The molecule can desorb instead, so this doesn't rank gases by how readily they react.", "rates": [{"celsius": 700, "log10_per_second": {"r²SCAN+rVV10": 8.8, "HSE06-D3(BJ)": 9.2, "rev-vdW-DF2": 9.3, "RPBE": null}, "spread_in_decades": 0.5}, {"celsius": 900, "log10_per_second": {"r²SCAN+rVV10": 9.5, "HSE06-D3(BJ)": 9.8, "rev-vdW-DF2": 10.0, "RPBE": null}, "spread_in_decades": 0.5}, {"celsius": 1100, "log10_per_second": {"r²SCAN+rVV10": 10.0, "HSE06-D3(BJ)": 10.3, "rev-vdW-DF2": 10.4, "RPBE": null}, "spread_in_decades": 0.4}]}, {"of": "Backwards from the path's end over the saddle. The molecule can desorb instead, so this doesn't rank gases by how readily they react.", "rates": [{"celsius": 700, "log10_per_second": {"r²SCAN+rVV10": 5.6, "HSE06-D3(BJ)": 5.3, "rev-vdW-DF2": null, "RPBE": null}}, {"celsius": 900, "log10_per_second": {"r²SCAN+rVV10": 6.7, "HSE06-D3(BJ)": 6.4, "rev-vdW-DF2": null, "RPBE": null}}]}]}, "notes": ["In the potential, 10 of the 19 paths that were found reached the product with no saddle."], "states": {"about": "All of these are r²SCAN+rVV10's, unless a key names another method. An atom's number is its place in the cell, and a bonded neighbour is any atom within about 1.3 times the sum of the covalent radii, which at a saddle can be a mere contact. Energies count from the surface before the step, with any arriving gas far away. An imaginary wavenumber is from DFT's curvature along a direction that the optimiser's model gave, so its size is a lower limit. Stiff vibrations are the harmonic ones above 1300 cm⁻¹, of the atoms around the reacting bonds alone. Atoms' moments are Hirshfeld's. A slab's gap and edges are those of the whole thin slab at its k-points, surface states and underside included, so they aren't the material's own. Those points omit Γ, so they can overstate even the slab's gap, and serve only to compare states. Where a molecule has no bound empty level, its LUMO is a state of its box. The dipole is the whole cell's, and is positive where its positive end is on top.", "in_order": [{"state": "the surface before the step", "is": "a minimum", "lengths_Å": {"Ga6–H125": 1.55}, "stiff_vibrations_per_cm": [1991], "bonded_neighbours_Å": {"Ga6": "H125 1.55, N17 1.96, N16 1.98, N20 1.99", "H125": "Ga6 1.55"}, "bader_charges_e": {"Ga6": 1.49, "H125": -0.37}, "gap_eV": {"r²SCAN+rVV10": 3.24, "HSE06-D3(BJ)": 4.14}, "band_edges_from_the_vacuum_eV": {"r²SCAN+rVV10": {"highest_filled": -7.14, "lowest_empty": -3.9}, "HSE06-D3(BJ)": {"highest_filled": -7.67, "lowest_empty": -3.53}}, "dipole_e_Å": 0.63}, {"state": "the arriving gas", "is": "a molecule of CH₃", "stiff_vibrations_per_cm": [1402, 1403, 3118, 3297, 3297], "bonded_neighbours_Å": {"C127": "H128 1.08, H130 1.08, H129 1.08"}, "bader_charges_e": {"C127": -0.1}, "moments_muB": {"molecule": 1.0, "C127": 0.82}, "homo_lumo_gap_eV": {"r²SCAN+rVV10": 3.84, "HSE06-D3(BJ)": 4.4}}, {"state": "the path's start", "is": "a minimum", "energy_eV": -0.9, "lengths_Å": {"C127–H125": 3.22, "Ga6–H125": 1.55}, "stiff_vibrations_per_cm": [1388, 1390, 1971, 3038, 3206, 3211], "bonded_neighbours_Å": {"Ga6": "H125 1.55, N17 1.96, N20 1.98, N16 1.98", "H125": "Ga6 1.55", "C127": "H129 1.09, H128 1.09, H130 1.09, Ga10 2.22"}, "bader_charges_e": {"Ga6": 1.49, "H125": -0.38, "C127": -0.26, "sum over the atoms from the gas": 0.03}, "moments_muB": {"cell": 1.0, "C127": 0.52}, "gap_eV": {"r²SCAN+rVV10": 0.87, "HSE06-D3(BJ)": 1.57}, "dipole_e_Å": 0.84, "other_bonds_since_the_reactants": "Ga10–C127 formed"}, {"state": "the saddle", "is": "a saddle", "energy_eV": -0.07, "lengths_Å": {"C127–H125": 1.79, "Ga6–H125": 1.77}, "angles_deg": {"Ga6–H125–C127": 149}, "imaginary_wavenumber_per_cm": 653, "stiff_vibrations_per_cm": [1308, 1373, 1441, 2865, 3127, 3215], "bonded_neighbours_Å": {"Ga6": "H125 1.77, N17 1.93, N20 1.93, N16 1.96", "H125": "Ga6 1.77", "C127": "H129 1.08, H128 1.08, H130 1.11, Ga10 2.17"}, "bader_charges_e": {"Ga6": 1.48, "H125": -0.16, "C127": -0.37}, "moments_muB": {"cell": 1.0, "C127": 0.28, "Ga6": 0.19, "H125": 0.16}, "gap_eV": {"r²SCAN+rVV10": 1.18, "HSE06-D3(BJ)": 1.89}, "dipole_e_Å": 0.89, "other_bonds_since_the_reactants": "Ga10–C127 formed"}, {"state": "the path's end", "is": "a minimum", "energy_eV": -1.47, "lengths_Å": {"C127–H125": 1.1, "Ga6–H125": 2.87}, "stiff_vibrations_per_cm": [1316, 1360, 1535, 1541, 2964, 3056, 3114, 3177], "bonded_neighbours_Å": {"Ga6": "N17 1.97, N16 1.99, N20 2.00", "H125": "C127 1.10", "C127": "H129 1.09, H128 1.09, H125 1.10, H130 1.10"}, "bader_charges_e": {"Ga6": 1.12, "H125": -0.02, "C127": -0.05}, "moments_muB": {"cell": 1.0, "Ga6": 0.55}, "gap_eV": {"r²SCAN+rVV10": 1.33, "HSE06-D3(BJ)": 1.86}, "dipole_e_Å": 0.86}, {"state": "the surface after the step", "is": "a minimum", "bonded_neighbours_Å": {"Ga6": "N17 1.98, N20 2.00, N16 2.00"}, "bader_charges_e": {"Ga6": 1.12}, "moments_muB": {"cell": 1.0, "Ga6": 0.57}, "gap_eV": {"r²SCAN+rVV10": 1.26, "HSE06-D3(BJ)": 1.78}, "band_edges_from_the_vacuum_eV": {"r²SCAN+rVV10": {"highest_filled": -5.27, "lowest_empty": -4.02}, "HSE06-D3(BJ)": {"highest_filled": -5.46, "lowest_empty": -3.68}}, "dipole_e_Å": 0.66}, {"state": "the leaving gas", "is": "a molecule of CH₄", "lengths_Å": {"C127–H125": 1.09}, "bonded_neighbours_Å": {"H125": "C127 1.09", "C127": "H129 1.09, H128 1.09, H130 1.09, H125 1.09"}, "bader_charges_e": {"H125": 0.0, "C127": 0.02}, "homo_lumo_gap_eV": {"r²SCAN+rVV10": 9.73, "HSE06-D3(BJ)": 10.18}}]}, "structures": {"about": "Positions in Å of the reacting groups and the atoms that hold them, with the vacuum along +z. The slab is periodic in its plane, so two bonded atoms may be printed a cell apart. The minima and saddles are r²SCAN+rVV10's.", "the path's start": "Ga6 3.65 3.18 16.51; Ga10 3.67 6.36 16.24; N16 4.60 1.61 15.76; N17 1.84 3.18 15.76; N20 4.60 4.75 15.77; H125 3.67 3.17 18.06; C127 3.67 6.36 18.47; H128 4.57 5.78 18.63; H129 2.72 5.87 18.64; H130 3.72 7.43 18.63", "the saddle": "Ga6 3.64 3.28 16.35; Ga10 3.66 6.29 16.37; N16 4.57 1.64 15.82; N17 1.81 3.18 15.76; N20 4.65 4.78 15.66; H125 3.52 4.32 17.78; C127 3.60 5.94 18.51; H128 4.47 5.55 19.04; H129 2.65 5.72 18.98; H130 3.72 7.05 18.46", "the path's end": "Ga6 3.64 3.17 16.51; Ga10 3.67 6.36 16.14; N16 4.61 1.60 15.76; N17 1.82 3.18 15.76; N20 4.60 4.76 15.77; H125 3.63 5.37 18.36; C127 3.63 6.30 18.93; H128 4.47 6.26 19.62; H129 2.68 6.39 19.44; H130 3.76 7.21 18.33"}, "run_times": ["relaxations with the learned potential PET-MAD and D3(BJ) (126 atoms): 36 s on 8 vCPUs (AMD EPYC).", "search for the step's paths with the learned potential PET-MAD and D3(BJ) (130 atoms): 1,898 s on 16 vCPUs (AMD EPYC).", "r²SCAN+rVV10 relaxation in our DFT code, with the learned potential PET-MAD choosing the steps, 3 runs (125 to 130 atoms): 61 to 877 s each on 16 vCPUs (AMD EPYC, Intel Xeon).", "r²SCAN+rVV10 single point in our DFT code, with a search for lower electronic states, 6 runs (125 to 130 atoms): 111 to 649 s each on 16 vCPUs (AMD EPYC, Intel Xeon).", "r²SCAN+rVV10 relaxation of a molecule in our DFT code, with the learned potential PET-MAD choosing the steps, 2 runs (4 to 5 atoms): 33 to 54 s each on 8 vCPUs (AMD EPYC, Intel Xeon).", "r²SCAN+rVV10 single point of a molecule in our DFT code, with a search for lower electronic states, 2 runs (4 to 5 atoms): 40 to 43 s each on 8 vCPUs (AMD EPYC, Intel Xeon).", "r²SCAN+rVV10 search for saddles and their ends in our DFT code, with the learned potential PET-MAD choosing the steps (130 atoms): 21,196 s on 16 vCPUs (Intel Xeon).", "rev-vdW-DF2 single point of a molecule in our DFT code, with a search for lower electronic states, 2 runs (4 to 5 atoms): 11 to 28 s each on 8 vCPUs (AMD EPYC).", "RPBE single point of a molecule in our DFT code, with a search for lower electronic states, 2 runs (4 to 5 atoms): 7 to 18 s each on 8 vCPUs (AMD EPYC).", "HSE06-D3(BJ) single point of a molecule in our DFT code, with a search for lower electronic states, 2 runs (4 to 5 atoms): 12 to 21 s each on 8 vCPUs (AMD EPYC).", "rev-vdW-DF2 single point in our DFT code, with a search for lower electronic states (126 atoms): 79 s on 16 vCPUs (AMD EPYC).", "RPBE single point in our DFT code, with a search for lower electronic states (126 atoms): 74 s on 16 vCPUs (AMD EPYC).", "HSE06-D3(BJ) single point in our DFT code, with a search for lower electronic states (126 atoms): 25 s on one H200.", "rev-vdW-DF2 single points on 4 structures in our DFT code, with a search for lower electronic states (130 atoms): 1,804 s on 16 vCPUs (Intel Xeon).", "RPBE single points on 4 structures in our DFT code, with a search for lower electronic states (130 atoms): 2,334 s on 16 vCPUs (Intel Xeon).", "HSE06-D3(BJ) single points on 4 structures in our DFT code, with a search for lower electronic states (130 atoms): 5,213 s on 32 vCPUs (Intel Xeon).", "r²SCAN+rVV10 force constants by finite differences in our DFT code, 5 runs (125 to 130 atoms): 372 to 7,108 s each on 16 vCPUs (AMD EPYC, Intel Xeon).", "r²SCAN+rVV10 force constants by finite differences in our DFT code, 2 runs (4 to 5 atoms): 57 to 89 s each on 8 vCPUs (AMD EPYC)."]}